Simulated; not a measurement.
{"formula": "SrLaAgSi3", "space_group": "Fmmm", "property": "plasma frequency and Fermi velocity", "method": {"name": "r²SCAN", "program": "The DFT code and BoltzTraP2 26.3.1", "known_error": "In our tests on 28 metals, its plasma frequencies missed the measured ones by 13% in the median and were mostly too high, most of all in the magnets Fe and FeSn, at 1.7 and 2.6 times the measured."}, "notes": ["BoltzTraP2 interpolated the bands from 320 irreducible k-points. The sums over the Fermi surface are at 300 K, without spin–orbit coupling. The plasma frequency is Drude's, unscreened. All electrons are taken to have one mean free path λ, which isn't calculated. Correlations that make electrons heavier are left out."], "values": {"plasma_frequency_eV": 2.58, "rms_fermi_velocity_1e5_m_per_s": 3.57, "resistivity_times_mean_free_path_1e-16_ohm_m2": 28.0, "lowest_plasma_frequency_eV": 2.01, "highest_plasma_frequency_eV": 3.15, "resistivity_times_mean_free_path_along_best_axis_1e-16_ohm_m2": 19.1, "resistivity_times_mean_free_path_along_worst_axis_1e-16_ohm_m2": 42.8}, "structure": {"cell": {"a": 8.47, "b": 9.084, "c": 14.496}, "sites": [["Sr", "8h", 0, 0.2473, 0], ["La", "8f", 0.25, 0.25, 0.25], ["Ag", "8i", 0, 0, 0.3358], ["Si", "8i", 0, 0, 0.1651], ["Si", "16n", 0.2432, 0, 0.0829]], "relaxed_in": "r²SCAN", "starting_structure": "a calculated one from the Open Quantum Materials Database"}, "ground_state": {"method": "r²SCAN", "program": "dft", "energy_above_hull_meV_per_atom": 39, "magnetic_order": "none"}, "notes_on_the_results": {"notes": ["The plasma frequency is 3.15 eV along a, 2.46 along c and 2.01 along b, with a root mean square of 2.58. On their own k-mesh, these sums have 0.46 states per eV and atom at the Fermi level.", "The resistivity times λ is 19.1 × 10⁻¹⁶ Ω m² along a, 31.9 along c and 42.8 along b, with a harmonic mean of 28.0.", "The remaining notes are on the crystal's structure and ground state.", "Another structure of this formula, one from OQMD in space group Fmmm too but with its atoms arranged differently, lies 39 meV per atom below the crystal."]}, "run_times": {"this_property": ["r²SCAN single point with band energies, 5 runs (12 atoms, 189 k-points): from 6 s (bands at 62 k-points) to 36 s (bands at 320 k-points) on 16 vCPUs, summing to 1.8 min.", "BoltzTraP2, band interpolation and Boltzmann transport, 3 runs (12 atoms, 4 bands): from 3 s (62 irreducible k-points) to 7 s (320 irreducible k-points) on 4 vCPUs (AMD EPYC), summing to 14 s.", "Together these used 30 vCPU-minutes."]}}